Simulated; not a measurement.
{"series": "Core levels after adsorption of the compounds MMe3 on amorphous Si₃N₄ with 4.3 F and 4.3 NH per nm²", "what_changes": "the central atom M", "about": "These values are gathered from the members' own records, and the series may have further members that aren't given here. A pair of members is compared in the methods that have both. The methods disagree on it if two put it in opposite orders, each by more than any stated margin, and it's otherwise too close to tell if one is within that margin. Signs are counted likewise. A percentage is null where the mean size is within the margin. Agreement between methods doesn't show that they're right.", "quantities": [{"quantity": "shift of the named atom's line from the free molecule's, in eV", "methods_and_checks": ["Plane-wave PAW DFT in VASP 6.6.1, as the difference of total energies with and without a core hole, corrected on a surface for the hole's periodic images. Each functional takes the same structure, which r²SCAN+rVV10 in our DFT code relaxed, mostly from a learned potential's proposal. Each element's binding energies are tied to one measured line, so the functionals' agreement on their size shows little, and it's their changes between members that test them. The runs have a frozen core, and on our test molecules r²SCAN's 2p shifts of Al, Si, P and S were on average 6 to 7% larger than all-electron PySCF's, by up to 0.6 eV, and some metals' were off by as large a share or more. A small shift whose initial- and final-state parts nearly cancel can be off by a larger one. A member with unlike atoms of an element gives the sort that its note names. Unless the quantity names an element, that atom can be of another element from one member to the next, as the one that binds comes first. Outside metals each face has its own zero, its vacuum level, so a change of binding energy between faces includes that of their potentials, and spectra wouldn't show it as it stands. Members can differ in their site and coverage, and their own records have the known errors."], "members": [{"member": "AlMe3", "note": "2p3/2 of Al in AlMe3, bonded to 3 C, and to N of the surface; counted from free AlMe3's Al bonded to 3 C; its sort is unchecked against measurements", "r²SCAN": -2.59, "HSE06": -2.62, "PBEsol": -2.64}, {"member": "GaMe3", "note": "2p3/2 of Ga in GaMe3, bonded to 3 C, and to N of the surface; counted from free GaMe3's Ga bonded to 3 C; its sort is unchecked against measurements", "r²SCAN": -2.21, "HSE06": -2.21, "PBEsol": -2.24}], "agreement": {"margin": 0.1, "all methods": {"on_each_member's_sign": {"agree": 2, "disagree": 0}, "on_each_pair's_order": {"agree": 1, "disagree": 0}}, "HSE06 against r²SCAN": {"on_each_member's_sign": {"agree": 2, "disagree": 0}, "on_each_pair's_order": {"agree": 1, "disagree": 0}, "mean_difference": -0.015, "mean_absolute_difference_as_percent_of_the_mean_size": 0.6, "mean_absolute_difference_in_changes_between_members_as_percent_of_their_mean_size": 7.9}, "PBEsol against r²SCAN": {"on_each_member's_sign": {"agree": 2, "disagree": 0}, "on_each_pair's_order": {"agree": 1, "disagree": 0}, "mean_difference": -0.04, "mean_absolute_difference_as_percent_of_the_mean_size": 1.7, "mean_absolute_difference_in_changes_between_members_as_percent_of_their_mean_size": 5.3}}}, {"quantity": "C 1s binding energy from the clean face's vacuum level, in eV", "methods_and_checks": ["Plane-wave PAW DFT in VASP 6.6.1, as the difference of total energies with and without a core hole, corrected on a surface for the hole's periodic images. Each functional takes the same structure, which r²SCAN+rVV10 in our DFT code relaxed, mostly from a learned potential's proposal. Each element's binding energies are tied to one measured line, so the functionals' agreement on their size shows little, and it's their changes between members that test them. The runs have a frozen core, and on our test molecules r²SCAN's 2p shifts of Al, Si, P and S were on average 6 to 7% larger than all-electron PySCF's, by up to 0.6 eV, and some metals' were off by as large a share or more. A small shift whose initial- and final-state parts nearly cancel can be off by a larger one. A member with unlike atoms of an element gives the sort that its note names. Unless the quantity names an element, that atom can be of another element from one member to the next, as the one that binds comes first. Outside metals each face has its own zero, its vacuum level, so a change of binding energy between faces includes that of their potentials, and spectra wouldn't show it as it stands. Members can differ in their site and coverage, and their own records have the known errors."], "members": [{"member": "AlMe3", "note": "1s of C in AlMe3, bonded to 3 H and Al; its sort is unchecked against measurements", "r²SCAN": 287.49, "HSE06": 287.52, "PBEsol": 287.58}, {"member": "GaMe3", "note": "1s of C in GaMe3, bonded to 3 H and Ga; its sort is unchecked against measurements", "r²SCAN": 287.92, "HSE06": 287.95, "PBEsol": 288.0}], "agreement": {"margin": 0.1, "all methods": {"on_each_member's_sign": {"agree": 2, "disagree": 0}, "on_each_pair's_order": {"agree": 1, "disagree": 0}}, "HSE06 against r²SCAN": {"on_each_member's_sign": {"agree": 2, "disagree": 0}, "on_each_pair's_order": {"agree": 1, "disagree": 0}, "mean_difference": 0.03, "mean_absolute_difference_as_percent_of_the_mean_size": 0.0, "mean_absolute_difference_in_changes_between_members_as_percent_of_their_mean_size": 0.0}, "PBEsol against r²SCAN": {"on_each_member's_sign": {"agree": 2, "disagree": 0}, "on_each_pair's_order": {"agree": 1, "disagree": 0}, "mean_difference": 0.085, "mean_absolute_difference_as_percent_of_the_mean_size": 0.0, "mean_absolute_difference_in_changes_between_members_as_percent_of_their_mean_size": 2.3}}}, {"quantity": "shift from the substrate's own line, of a surface atom that the species has changed, in eV", "methods_and_checks": ["Plane-wave PAW DFT in VASP 6.6.1, as the difference of total energies with and without a core hole, corrected on a surface for the hole's periodic images. Each functional takes the same structure, which r²SCAN+rVV10 in our DFT code relaxed, mostly from a learned potential's proposal. Each element's binding energies are tied to one measured line, so the functionals' agreement on their size shows little, and it's their changes between members that test them. The runs have a frozen core, and on our test molecules r²SCAN's 2p shifts of Al, Si, P and S were on average 6 to 7% larger than all-electron PySCF's, by up to 0.6 eV, and some metals' were off by as large a share or more. A small shift whose initial- and final-state parts nearly cancel can be off by a larger one. A member with unlike atoms of an element gives the sort that its note names. Unless the quantity names an element, that atom can be of another element from one member to the next, as the one that binds comes first. Outside metals each face has its own zero, its vacuum level, so a change of binding energy between faces includes that of their potentials, and spectra wouldn't show it as it stands. Members can differ in their site and coverage, and their own records have the known errors."], "members": [{"member": "AlMe3", "note": "1s of surface N bonded to H and 2 Si, and to Al of the species; its sort is unchecked against measurements", "r²SCAN": 0.65, "HSE06": 0.63, "PBEsol": 0.57}, {"member": "GaMe3", "note": "1s of surface N bonded to H and 2 Si, and to Ga of the species; its sort is unchecked against measurements", "r²SCAN": 0.41, "HSE06": 0.39, "PBEsol": 0.35}], "agreement": {"margin": 0.1, "all methods": {"on_each_member's_sign": {"agree": 2, "disagree": 0}, "on_each_pair's_order": {"agree": 1, "disagree": 0}}, "HSE06 against r²SCAN": {"on_each_member's_sign": {"agree": 2, "disagree": 0}, "on_each_pair's_order": {"agree": 1, "disagree": 0}, "mean_difference": -0.02, "mean_absolute_difference_as_percent_of_the_mean_size": 3.8, "mean_absolute_difference_in_changes_between_members_as_percent_of_their_mean_size": 0.0}, "PBEsol against r²SCAN": {"on_each_member's_sign": {"agree": 2, "disagree": 0}, "on_each_pair's_order": {"agree": 1, "disagree": 0}, "mean_difference": -0.07, "mean_absolute_difference_as_percent_of_the_mean_size": 13.2, "mean_absolute_difference_in_changes_between_members_as_percent_of_their_mean_size": 8.3}}}]}